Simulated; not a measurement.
{"formula": "MnFe2O4", "space_group": "Fd-3m", "property": "magnetic ground state among collinear orders", "method": {"name": "r²SCAN+U (U = 1.7 eV on Mn and 2.5 eV on Fe)", "program": "dft", "known_error": "On oxides and halides with a U in our tests, it told rightly whether a magnet has a net moment or is an antiferromagnet in 158 of 184, missed measured ordered moments by 0.3 μB on average, and gave an order to 10 of 11 that really have none."}, "notes": ["The moments are spins alone, and a site's is that within a sphere whose radius is about 0.4 of its atom's shortest bond.", "In our tests on oxides, the gap in r²SCAN with a U missed measured ones by 0.5 eV on average, and was about as often too wide as too narrow."], "caution": "Some of these results are doubtful; see the notes after them.", "structure": {"origin_choice": 2, "cell": {"a": 8.532}, "sites": [["Mn", "8a", 0.125, 0.125, 0.125], ["Fe", "16d", 0.5, 0.5, 0.5], ["O", "32e", 0.2613, 0.2613, 0.2613]], "relaxed_in": "r²SCAN+U (U = 1.7 eV on Mn and 2.5 eV on Fe)", "starting_structure": "a calculated one from the Materials Project"}, "values": {"magnetic_order": "ferrimagnetic", "kind_of_order_is_decided_in_this_method": true, "net_moment_μB_per_formula_unit": 5.0, "magnetisation_T": 0.75, "site_moments_μB": {"Mn": -3.93, "Fe": 3.99, "O": 0.26}, "list_of_orders": [{"order": "the ground state's order (spins opposed in none of the Fe–Fe pairs at 3.04 Å, all of the Fe–Mn pairs at 3.57 Å and none of the Mn–Mn pairs at 3.73 Å)", "energy_meV_per_magnetic_atom": -151}, {"order": "spins opposed in half of the Fe–Fe pairs at 3.04 Å, 3/4 of the Fe–Mn pairs at 3.57 Å and none of the Mn–Mn pairs at 3.73 Å", "energy_meV_per_magnetic_atom": -113}, {"order": "spins opposed in 2/3 of the Fe–Fe pairs at 3.04 Å, half of the Fe–Mn pairs at 3.57 Å and half of the Mn–Mn pairs at 3.73 Å", "energy_meV_per_magnetic_atom": -85}, {"order": "parallel spins", "energy_meV_per_magnetic_atom": 0}]}, "measured": ["The measured magnetic order is ferrimagnetic, at 1.6 K, by neutron diffraction, on a powder (Levy et al., Solid State Communications, 2015).", "A real order can be non-collinear, or repeat over a longer distance than any of the few arrangements that are calculated.", "Measured: ordered moment 4.6 μB (spinel, for Mn, 4.2 K, tetrahedral A site, neutron diffraction).", "Measured: ordered moment 4.6 μB (spinel, for Fe, 4.2 K, octahedral B site, neutron diffraction).", "Measured: ordered moment 4.6 μB (spinel, powder, for Mn, 4.2 K, mean over tetrahedral A site, about 81% Mn, rest Fe, neutron diffraction).", "Measured: ordered moment 3.78 μB (spinel, for Fe, 300 K, octahedral B site, neutron diffraction).", "Measured: saturation magnetisation 0.52 T (spinel).", "Measured: saturation magnetisation 0.5 T (298 K).", "Measured: saturation magnetisation 0.5 T (spinel, saturation).", "Measured: saturation moment per atom 0.714 μB (extrapolated to 0 K).", "Measured: saturation moment per atom 0.714 μB (spinel, 0 K).", "Measured: saturation moment per atom 0.643 μB (spinel, powder, 4.2 K, at 10 kOe, quenched from 1300 C, slight excess oxygen)."], "ground_state": {"method": "r²SCAN+U", "program": "dft", "energy_above_hull_meV_per_atom": 0}, "notes_on_the_results": {"notes": ["By their coarse meshes of k-points, the list's energies can be several meV off.", "Spins are parallel out to 3.02 Å, and opposed in all of the Fe–Mn pairs at 3.54 Å and in none of the Mn–Mn pairs at 3.69 Å.", "This is the lowest state found from ten collinear starts. The list's distances and energies, per Mn or Fe atom, are from rougher runs with fewer k-points, on the structure relaxed from parallel spins. With the two compared states relaxed and with the full k-points, this state lies 170 meV per Mn or Fe atom below parallel spins. The list leaves out further states, from −82 up."]}}